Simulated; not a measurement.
{"pair": "Zn–Tc", "atomic_numbers": [30, 43], "series": ["Short-range repulsion between Zn and another atom", "Short-range repulsion between Tc and another atom"], "about": "The energy of two neutral atoms as they're pushed together, over that of the separate atoms in the same method. It sets how an ion scatters and slows in plasma etching, sputtering and implantation. Each value is that of the lowest electronic state found with the nuclei at rest. A real collision can be too fast to stay in that state, and can eject electrons, and in a solid the neighbours change the last few eV.", "method": "All-electron calculations in PySCF, spin-unrestricted, with scalar relativity (spin-free X2C), Gaussian nuclei, density fitting and no spin–orbit coupling. The basis is Dyall's uncontracted all-electron triple-zeta one, to which we added even-tempered diffuse functions, and d and f functions in its gaps. It has no counterpoise correction. Of the functionals, r²SCAN is the main one, and only ωB97M-V has a term for dispersion.", "search": "At each distance r²SCAN searched the spins and the numbers of filled σ, π, δ and φ orbitals, in the like double-zeta basis, with real orbitals and the symmetry C2v. It moved one electron at a time, tried the neighbouring distances' configurations and orbitals, and tried opposite spins on the two atoms. The other methods ranked up to twelve of its configurations within 2 eV of its lowest, in that basis. Its own lowest few and each of theirs were then run in the triple-zeta basis, where each method gives its lowest. They all start from r²SCAN's orbitals, so they can miss a state that it puts higher or lacks, as where Hartree–Fock would part the two spins further, or slide into another of the same symmetry. No solution's stability was tested, so one may be a saddle point, and too high. For each free atom, up to eight within 2 eV were run in every method. A d-block atom was also run from every high-spin filling of its s and d orbitals, and of their hybrids. Under about 100 eV, Hartree–Fock then made a like search of its own for the pair, and gives the lower of its two results. MP2 and CCSD(T) weren't run on that search's states. Since r²SCAN doesn't keep Tc's d⁵s², every method, with MP2 and CCSD(T), was also run under about 15 eV from the free atoms' Hartree–Fock orbitals, with Tc in that state and any spins opposed, and gives its lowest result.", "correlated_methods": "CCSD(T) is unrestricted MP2 in the triple-zeta basis, plus the difference between CCSD(T) and MP2 in the double-zeta one, without its highest empty orbitals. For the pair it's the lowest over the configurations that are lowest in r²SCAN, ωB97M-V or MP2. A run with an amplitude over 0.6 has broken down, and isn't counted, for the pair or for an atom. CCSD(T) also needs the same Hartree–Fock determinant in both bases. So under 100 eV it isn't given where a jump in the difference between their MP2 correlation energies suggests otherwise, as at about 0.2% of points. MP2 and CCSD(T) correlate the outer 35 of the 73 electrons, and are given only at distances where a gap still lies between those and the rest. In MP2 tests of four heavy pairs that freeze shallow shells, that raised the repulsion by up to 4% at 20 to 110 eV, and by up to 16% at a few eV.", "formulas": "ZBL, Kr–C and Molière aren't calculations of this pair. They're the general screened Coulomb formulas that simulators of sputtering and implantation use, with the last two on Firsov's screening length, as in SDTrimSP's manual (Mutzke et al., report IPP 2019-02).", "numerical_checks": "A sample of 89 pairs was searched again, about twice as widely. Atoms with open d shells are the hardest to search, and there is one such atom in 39 of those pairs, and two in 14. Of the sample's 1845 distances, the second search was over 0.05 eV lower at 5 (at worst by 0.08 eV, for Mg–La at 2.2 Å, or 4% of its energy of 2.11 eV), and the first at 4 (at worst by 0.12 eV, for Br–Zr at 2 Å, or 7.1% of its energy of -1.67 eV). At 24 test geometries of 12 pairs, a much finer grid, exact integrals on the same density, and dropping fewer nearly dependent functions each moved r²SCAN's repulsion by at most 0.004 eV, and at most 0.7%.", "lab_check": "This sort of pair hasn't been checked against measurements, which we have only for pairs of noble gases. Pairs of noble gases missed our check against 26 curves of 14 pairs, which were fitted to the scattering of fast beams between 1954 and 1974, and mostly come from one review (Leonas, Sov. Phys. Usp. 15, 266 (1973)). At the middles of those curves, from 0.4 to 78 eV, r²SCAN's closest approach is off by a mean 5.4% (the mark was 5%, the signed mean is +3.7% and the worst 13%), CCSD(T)'s by 5.4% and the ZBL formula's by 9.7%. In its changes between pairs, of a mean 0.61 Å, r²SCAN is off by 21% (the mark was a third), with the right sign in 219 of the 222 over 0.1 Å.", "doubts": ["Some of these results are doubtful; see the notes after them."], "free_atoms_in_r²SCAN": {"Zn": {"spin": 0, "highest_filled_level_eV": -6.22}, "Tc": {"spin": 5, "highest_filled_level_eV": -3.62}}, "energies_eV": [{"distance_Å": 0.3, "r²SCAN": 8201.4, "LDA": 8182.3, "PBE0": 8196.7, "ωB97M-V": 8201.5, "Hartree–Fock": 8207.7, "MP2": 8206.6, "CCSD(T)": 8206.6, "ZBL": 8330.5, "Kr–C": 8122.1, "Molière": 8504.4}, {"distance_Å": 0.35, "r²SCAN": 5517.7, "LDA": 5502.3, "PBE0": 5514.8, "ωB97M-V": 5518.5, "Hartree–Fock": 5525.7, "MP2": 5522.8, "CCSD(T)": 5523.1, "ZBL": 5610.8, "Kr–C": 5482.3, "Molière": 5988.6}, {"distance_Å": 0.4, "r²SCAN": 3817.4, "LDA": 3804.4, "PBE0": 3814.6, "ωB97M-V": 3817.9, "Hartree–Fock": 3822.5, "MP2": 3821.7, "CCSD(T)": 3821.3, "ZBL": 3909.5, "Kr–C": 3818.6, "Molière": 4351.9}, {"distance_Å": 0.45, "r²SCAN": 2730.8, "LDA": 2720.0, "PBE0": 2728.6, "ωB97M-V": 2731.5, "Hartree–Fock": 2735.4, "MP2": 2734.6, "CCSD(T)": 2734.3, "ZBL": 2799.2, "Kr–C": 2727.8, "Molière": 3234.6}, {"distance_Å": 0.5, "r²SCAN": 2011.0, "LDA": 2002.1, "PBE0": 2009.9, "ωB97M-V": 2012.2, "Hartree–Fock": 2017.8, "MP2": 2015.0, "CCSD(T)": 2015.4, "ZBL": 2049.3, "Kr–C": 1990.0, "Molière": 2444.5}, {"distance_Å": 0.6, "r²SCAN": 1062.3, "LDA": 1056.4, "PBE0": 1061.4, "ωB97M-V": 1062.9, "Hartree–Fock": 1064.9, "MP2": 1063.9, "CCSD(T)": 1063.7, "ZBL": 1157.0, "Kr–C": 1113.9, "Molière": 1446.1}, {"distance_Å": 0.7, "r²SCAN": 584.1, "LDA": 579.9, "PBE0": 583.7, "ωB97M-V": 584.6, "Hartree–Fock": 586.3, "MP2": 585.0, "CCSD(T)": 585.0, "ZBL": 688.4, "Kr–C": 657.1, "Molière": 883.5}, {"distance_Å": 0.8, "r²SCAN": 342.3, "LDA": 339.0, "PBE0": 342.1, "ωB97M-V": 342.8, "Hartree–Fock": 344.9, "MP2": 342.9, "CCSD(T)": 343.3, "ZBL": 425.8, "Kr–C": 403.0, "Molière": 551.8}, {"distance_Å": 0.9, "r²SCAN": 210.5, "LDA": 207.6, "PBE0": 210.5, "ωB97M-V": 211.1, "Hartree–Fock": 214.2, "MP2": 210.9, "CCSD(T)": 211.6, "ZBL": 271.5, "Kr–C": 254.5, "Molière": 350.3}, {"distance_Å": 1.0, "r²SCAN": 132.9, "LDA": 130.1, "PBE0": 133.1, "ωB97M-V": 133.5, "Hartree–Fock": 137.8, "MP2": 133.0, "CCSD(T)": 134.2, "ZBL": 177.4, "Kr–C": 164.2, "Molière": 225.2}, {"distance_Å": 1.1, "r²SCAN": 85.02, "LDA": 82.37, "PBE0": 85.28, "ωB97M-V": 85.55, "Hartree–Fock": 90.47, "MP2": 84.81, "CCSD(T)": 86.23, "ZBL": 118.5, "Kr–C": 107.8, "Molière": 146.3}, {"distance_Å": 1.2, "r²SCAN": 54.67, "LDA": 52.46, "PBE0": 55.15, "ωB97M-V": 55.42, "Hartree–Fock": 60.27, "MP2": 54.61, "CCSD(T)": 55.96, "ZBL": 80.64, "Kr–C": 71.67, "Molière": 95.79}, {"distance_Å": 1.3, "r²SCAN": 35.42, "LDA": 33.41, "PBE0": 35.92, "ωB97M-V": 36.12, "Hartree–Fock": 40.9, "MP2": 35.41, "CCSD(T)": 36.61, "ZBL": 55.83, "Kr–C": 48.13, "Molière": 63.17}, {"distance_Å": 1.4, "r²SCAN": 23.26, "LDA": 21.4, "PBE0": 23.74, "ωB97M-V": 23.88, "Hartree–Fock": 28.22, "MP2": 23.37, "CCSD(T)": 24.34, "ZBL": 39.27, "Kr–C": 32.58, "Molière": 41.91}, {"distance_Å": 1.5, "r²SCAN": 14.81, "LDA": 13.38, "PBE0": 15.35, "ωB97M-V": 15.78, "Hartree–Fock": 19.31, "MP2": 15.23, "CCSD(T)": 16.01, "ZBL": 28.02, "Kr–C": 22.2, "Molière": 27.94}, {"distance_Å": 1.6, "r²SCAN": 9.296, "LDA": 8.014, "PBE0": 9.772, "ωB97M-V": 10.18, "Hartree–Fock": 13.46, "MP2": 9.691, "CCSD(T)": 10.39, "ZBL": 20.26, "Kr–C": 15.21, "Molière": 18.71}, {"distance_Å": 1.8, "r²SCAN": 3.383, "LDA": 2.306, "PBE0": 3.73, "ωB97M-V": 4.091, "Hartree–Fock": 6.701, "MP2": 3.781, "CCSD(T)": 4.313, "ZBL": 10.97, "Kr–C": 7.235, "Molière": 8.491}, {"distance_Å": 2.0, "r²SCAN": 1.007, "LDA": 0.071, "PBE0": 1.242, "ωB97M-V": 1.555, "Hartree–Fock": 3.385, "MP2": 1.532, "CCSD(T)": 1.84, "ZBL": 6.178, "Kr–C": 3.488, "Molière": 3.9}, {"distance_Å": 2.2, "r²SCAN": -0.155, "LDA": -0.618, "PBE0": 0.068, "ωB97M-V": 0.544, "Hartree–Fock": 1.808, "MP2": 0.422, "CCSD(T)": 0.671, "ZBL": 3.59, "Kr–C": 1.7, "Molière": 1.81}, {"distance_Å": 2.4, "r²SCAN": -0.586, "LDA": -0.949, "PBE0": -0.435, "ωB97M-V": 0.019, "Hartree–Fock": 1.095, "MP2": -0.031, "CCSD(T)": 0.176, "ZBL": 2.137, "Kr–C": 0.835, "Molière": 0.847}], "closest_approach": {"about": "The turning point of a head-on collision with that energy in the centre-of-mass frame, by interpolating each method's energies.", "values": [{"energy_eV": 1, "distance_Å": {"r²SCAN": 2.001, "LDA": 1.89, "PBE0": 2.03, "ωB97M-V": 2.095, "MP2": 2.078, "CCSD(T)": 2.126, "ZBL": 2.706, "Kr–C": 2.349, "Molière": 2.356}, "formulas'_errors_in_%_of_r²SCAN's_distance": {"ZBL": 35.3, "Kr–C": 17.4, "Molière": 17.7}, "of_the_methods_but_Hartree–Fock": {"spread_in_%_of_r²SCAN's_distance": 11.8, "against_ZBL": "all stop the atoms closer together"}}, {"energy_eV": 3, "distance_Å": {"r²SCAN": 1.823, "LDA": 1.763, "PBE0": 1.844, "ωB97M-V": 1.866, "Hartree–Fock": 2.037, "MP2": 1.852, "CCSD(T)": 1.887, "ZBL": 2.268, "Kr–C": 2.042, "Molière": 2.068}, "formulas'_errors_in_%_of_r²SCAN's_distance": {"ZBL": 24.4, "Kr–C": 12.0, "Molière": 13.5}, "of_the_methods_but_Hartree–Fock": {"spread_in_%_of_r²SCAN's_distance": 6.8, "against_ZBL": "all stop the atoms closer together"}}, {"energy_eV": 10, "distance_Å": {"r²SCAN": 1.585, "LDA": 1.558, "PBE0": 1.595, "ωB97M-V": 1.604, "Hartree–Fock": 1.684, "MP2": 1.593, "CCSD(T)": 1.609, "ZBL": 1.831, "Kr–C": 1.712, "Molière": 1.758}, "formulas'_errors_in_%_of_r²SCAN's_distance": {"ZBL": 15.6, "Kr–C": 8.1, "Molière": 11.0}, "of_the_methods_but_Hartree–Fock": {"spread_in_%_of_r²SCAN's_distance": 3.2, "against_ZBL": "all stop the atoms closer together"}}, {"energy_eV": 30, "distance_Å": {"r²SCAN": 1.34, "LDA": 1.324, "PBE0": 1.343, "ωB97M-V": 1.345, "Hartree–Fock": 1.384, "MP2": 1.34, "CCSD(T)": 1.349, "ZBL": 1.479, "Kr–C": 1.421, "Molière": 1.482}, "formulas'_errors_in_%_of_r²SCAN's_distance": {"ZBL": 10.4, "Kr–C": 6.1, "Molière": 10.7}, "of_the_methods_but_Hartree–Fock": {"spread_in_%_of_r²SCAN's_distance": 1.8, "against_ZBL": "all stop the atoms closer together"}}, {"energy_eV": 100, "distance_Å": {"r²SCAN": 1.063, "LDA": 1.057, "PBE0": 1.064, "ωB97M-V": 1.065, "Hartree–Fock": 1.076, "MP2": 1.063, "CCSD(T)": 1.066, "ZBL": 1.144, "Kr–C": 1.118, "Molière": 1.19}, "formulas'_errors_in_%_of_r²SCAN's_distance": {"ZBL": 7.5, "Kr–C": 5.1, "Molière": 11.9}, "of_the_methods_but_Hartree–Fock": {"spread_in_%_of_r²SCAN's_distance": 0.8, "against_ZBL": "all stop the atoms closer together"}}, {"energy_eV": 300, "distance_Å": {"r²SCAN": 0.826, "LDA": 0.824, "PBE0": 0.826, "ωB97M-V": 0.827, "Hartree–Fock": 0.828, "MP2": 0.827, "CCSD(T)": 0.827, "ZBL": 0.877, "Kr–C": 0.864, "Molière": 0.935}, "formulas'_errors_in_%_of_r²SCAN's_distance": {"ZBL": 6.2, "Kr–C": 4.5, "Molière": 13.1}, "of_the_methods_but_Hartree–Fock": {"spread_in_%_of_r²SCAN's_distance": 0.3, "against_ZBL": "all stop the atoms closer together"}}, {"energy_eV": 1000, "distance_Å": {"r²SCAN": 0.61, "LDA": 0.609, "PBE0": 0.61, "ωB97M-V": 0.61, "Hartree–Fock": 0.61, "MP2": 0.61, "CCSD(T)": 0.61, "ZBL": 0.627, "Kr–C": 0.62, "Molière": 0.674}, "formulas'_errors_in_%_of_r²SCAN's_distance": {"ZBL": 2.9, "Kr–C": 1.6, "Molière": 10.6}, "of_the_methods_but_Hartree–Fock": {"spread_in_%_of_r²SCAN's_distance": 0.2, "against_ZBL": "all stop the atoms closer together"}}, {"energy_eV": 3000, "distance_Å": {"r²SCAN": 0.4355, "LDA": 0.4349, "PBE0": 0.4354, "ωB97M-V": 0.4355, "Hartree–Fock": 0.4357, "MP2": 0.4357, "CCSD(T)": 0.4357, "ZBL": 0.4393, "Kr–C": 0.4355, "Molière": 0.4632}, "formulas'_errors_in_%_of_r²SCAN's_distance": {"ZBL": 0.9, "Kr–C": 0.0, "Molière": 6.4}, "of_the_methods_but_Hartree–Fock": {"spread_in_%_of_r²SCAN's_distance": 0.2, "against_ZBL": "all stop the atoms closer together"}}]}, "momentum_transfer_cross_section": {"about": "The classical scattering integral of 1 − cos θ over the impact area, at that energy in the centre-of-mass frame, by our own quadrature. A calculated curve counts only where it's positive, so the pair's attraction is left out. The nuclear stopping is the energy that the moving atom loses to one at rest, integrated over the impact area, and so is that area times half its loss in a head-on collision. It's for the elements' mean masses, and leaves out electronic stopping.", "values": [{"energy_eV": 100, "area_Å²": {"r²SCAN": 4.12, "LDA": 4.07, "PBE0": 4.13, "ωB97M-V": 4.13, "MP2": 4.11, "CCSD(T)": 4.14, "ZBL": 4.8, "Kr–C": 4.56, "Molière": 5.09}, "formulas'_errors_in_%_of_r²SCAN's_area": {"ZBL": 16.5, "Kr–C": 10.7, "Molière": 23.5}, "nuclear_stopping": {"Zn on Tc": {"energy_in_the_laboratory_eV": 167, "eV_Å²": {"r²SCAN": 330.0, "ZBL": 384.0}}, "Tc on Zn": {"energy_in_the_laboratory_eV": 250, "eV_Å²": {"r²SCAN": 494.0, "ZBL": 575.0}}}}, {"energy_eV": 300, "area_Å²": {"r²SCAN": 2.56, "LDA": 2.54, "PBE0": 2.56, "ωB97M-V": 2.56, "MP2": 2.56, "CCSD(T)": 2.56, "ZBL": 2.9, "Kr–C": 2.8, "Molière": 3.24}, "formulas'_errors_in_%_of_r²SCAN's_area": {"ZBL": 13.2, "Kr–C": 9.5, "Molière": 26.8}, "nuclear_stopping": {"Zn on Tc": {"energy_in_the_laboratory_eV": 500, "eV_Å²": {"r²SCAN": 615.0, "ZBL": 696.0}}, "Tc on Zn": {"energy_in_the_laboratory_eV": 749, "eV_Å²": {"r²SCAN": 921.0, "ZBL": 1040.0}}}}, {"energy_eV": 1000, "area_Å²": {"r²SCAN": 1.41, "LDA": 1.41, "PBE0": 1.41, "ωB97M-V": 1.41, "MP2": 1.41, "CCSD(T)": 1.41, "ZBL": 1.54, "Kr–C": 1.5, "Molière": 1.78}, "formulas'_errors_in_%_of_r²SCAN's_area": {"ZBL": 8.9, "Kr–C": 6.2, "Molière": 26.0}, "nuclear_stopping": {"Zn on Tc": {"energy_in_the_laboratory_eV": 1668, "eV_Å²": {"r²SCAN": 1130.0, "ZBL": 1230.0}}, "Tc on Zn": {"energy_in_the_laboratory_eV": 2498, "eV_Å²": {"r²SCAN": 1690.0, "ZBL": 1850.0}}}}, {"energy_eV": 3000, "area_Å²": {"r²SCAN": 0.771, "LDA": 0.769, "PBE0": 0.77, "ωB97M-V": 0.771, "MP2": 0.771, "CCSD(T)": 0.771, "ZBL": 0.789, "Kr–C": 0.774, "Molière": 0.901}, "formulas'_errors_in_%_of_r²SCAN's_area": {"ZBL": 2.4, "Kr–C": 0.4, "Molière": 16.9}, "nuclear_stopping": {"Zn on Tc": {"energy_in_the_laboratory_eV": 5003, "eV_Å²": {"r²SCAN": 1850.0, "ZBL": 1900.0}}, "Tc on Zn": {"energy_in_the_laboratory_eV": 7493, "eV_Å²": {"r²SCAN": 2770.0, "ZBL": 2840.0}}}}]}, "electronic_states": {"about": "In r²SCAN. The screening is the energy as a share of the bare nuclei's repulsion. The spin is the excess of electrons with one spin over those with the other, or 2S. Where S² is well over S(S + 1), the determinant mixes several spin states, and its spin needn't be the true ground state's. Other methods' spins are given where their lowest configuration's differs. A dipole is positive if the second atom's end is. The next configuration's energy is over the lowest's, and is given only where one that was run lies within 1 eV. It has to differ in its numbers of σ, π, δ or φ electrons, or of doubly filled orbitals.", "values": [{"distance_Å": 0.3, "screening": 0.132, "electrons": "29 σ, 32 π, 12 δ", "spin": 1, "S²": 0.76, "highest_filled_level_eV": -3.97, "dipole_D": -0.84, "starts_tried": 6}, {"distance_Å": 0.35, "screening": 0.104, "electrons": "29 σ, 32 π, 12 δ", "spin": 1, "S²": 0.76, "highest_filled_level_eV": -4.12, "dipole_D": 0.39, "starts_tried": 7}, {"distance_Å": 0.4, "screening": 0.0822, "electrons": "29 σ, 32 π, 12 δ", "spin": 1, "S²": 0.76, "highest_filled_level_eV": -4.51, "dipole_D": 1.37, "starts_tried": 11}, {"distance_Å": 0.45, "screening": 0.0662, "electrons": "29 σ, 32 π, 12 δ", "spin": 1, "S²": 0.76, "highest_filled_level_eV": -4.5, "dipole_D": 1.45, "starts_tried": 10}, {"distance_Å": 0.5, "screening": 0.0541, "electrons": "29 σ, 32 π, 12 δ", "spin": 1, "S²": 0.76, "highest_filled_level_eV": -4.75, "dipole_D": 4.13, "starts_tried": 15}, {"distance_Å": 0.6, "screening": 0.0343, "electrons": "30 σ, 31 π, 12 δ", "spin": 1, "S²": 0.76, "highest_filled_level_eV": -3.97, "dipole_D": 4.07, "spin_in_other_methods": {"Hartree–Fock": 3}, "next_configuration_eV": 0.76, "starts_tried": 15}, {"distance_Å": 0.7, "screening": 0.022, "electrons": "30 σ, 31 π, 12 δ", "spin": 1, "S²": 0.76, "highest_filled_level_eV": -3.97, "dipole_D": 4.37, "spin_in_other_methods": {"Hartree–Fock": 3}, "next_configuration_eV": 0.75, "starts_tried": 15}, {"distance_Å": 0.8, "screening": 0.0147, "electrons": "30 σ, 31 π, 12 δ", "spin": 1, "S²": 0.76, "highest_filled_level_eV": -4.0, "dipole_D": 4.75, "spin_in_other_methods": {"Hartree–Fock": 3}, "next_configuration_eV": 0.71, "starts_tried": 14}, {"distance_Å": 0.9, "screening": 0.0102, "electrons": "30 σ, 31 π, 12 δ", "spin": 1, "S²": 0.76, "highest_filled_level_eV": -4.07, "dipole_D": 4.82, "spin_in_other_methods": {"Hartree–Fock": 3}, "next_configuration_eV": 0.78, "starts_tried": 14}, {"distance_Å": 1.0, "screening": 0.00716, "electrons": "30 σ, 31 π, 12 δ", "spin": 1, "S²": 0.76, "highest_filled_level_eV": -4.2, "dipole_D": 4.57, "next_configuration_eV": 0.88, "starts_tried": 14}, {"distance_Å": 1.1, "screening": 0.00503, "electrons": "30 σ, 31 π, 12 δ", "spin": 1, "S²": 0.76, "highest_filled_level_eV": -4.35, "dipole_D": 4.13, "next_configuration_eV": 0.21, "starts_tried": 19}, {"distance_Å": 1.2, "screening": 0.00353, "electrons": "30 σ, 32 π, 11 δ", "spin": 1, "S²": 0.76, "highest_filled_level_eV": -4.61, "dipole_D": 4.0, "next_configuration_eV": 0.4, "starts_tried": 15}, {"distance_Å": 1.3, "screening": 0.00248, "electrons": "30 σ, 32 π, 11 δ", "spin": 1, "S²": 0.76, "highest_filled_level_eV": -4.6, "dipole_D": 3.59, "next_configuration_eV": 0.83, "starts_tried": 21}, {"distance_Å": 1.4, "screening": 0.00175, "electrons": "30 σ, 32 π, 11 δ", "spin": 1, "S²": 0.76, "highest_filled_level_eV": -4.2, "dipole_D": 3.2, "spin_in_other_methods": {"Hartree–Fock": 3}, "next_configuration_eV": 0.01, "starts_tried": 22}, {"distance_Å": 1.5, "screening": 0.0012, "electrons": "31 σ, 32 π, 10 δ", "spin": 3, "S²": 3.83, "highest_filled_level_eV": -4.41, "dipole_D": 2.5, "next_configuration_eV": 0.69, "starts_tried": 15}, {"distance_Å": 1.6, "screening": 0.000801, "electrons": "31 σ, 32 π, 10 δ", "spin": 3, "S²": 3.83, "highest_filled_level_eV": -4.23, "dipole_D": 2.28, "starts_tried": 15}, {"distance_Å": 1.8, "screening": 0.000328, "electrons": "31 σ, 32 π, 10 δ", "spin": 3, "S²": 3.84, "highest_filled_level_eV": -3.92, "dipole_D": 1.84, "spin_in_other_methods": {"Hartree–Fock": 5}, "next_configuration_eV": 0.58, "starts_tried": 17}, {"distance_Å": 2.0, "screening": 0.000108, "electrons": "31 σ, 32 π, 10 δ", "spin": 3, "S²": 3.86, "highest_filled_level_eV": -3.64, "dipole_D": 1.49, "spin_in_other_methods": {"Hartree–Fock": 5}, "next_configuration_eV": 0.06, "starts_tried": 20}, {"distance_Å": 2.2, "screening": -1.84e-05, "electrons": "32 σ, 31 π, 10 δ", "spin": 5, "S²": 8.82, "highest_filled_level_eV": -4.17, "dipole_D": 0.45, "next_configuration_eV": 0.4, "starts_tried": 17}, {"distance_Å": 2.4, "screening": -7.58e-05, "electrons": "32 σ, 31 π, 10 δ", "spin": 5, "S²": 8.83, "highest_filled_level_eV": -3.89, "dipole_D": 0.37, "next_configuration_eV": 0.34, "starts_tried": 20}]}, "convergence_with_the_basis": [{"distance_Å": 0.45, "r²SCAN_eV": {"double_zeta": 2765.5, "triple_zeta": 2730.8, "quadruple_zeta": 2726.1}, "triple_over_quadruple_in_%": 0.2}, {"distance_Å": 0.8, "r²SCAN_eV": {"double_zeta": 345.6, "triple_zeta": 342.3, "quadruple_zeta": 341.3}, "triple_over_quadruple_in_%": 0.3}, {"distance_Å": 1.3, "r²SCAN_eV": {"double_zeta": 35.89, "triple_zeta": 35.42, "quadruple_zeta": 35.29}, "triple_over_quadruple_in_%": 0.4}, {"distance_Å": 1.8, "r²SCAN_eV": {"double_zeta": 3.44, "triple_zeta": 3.383, "quadruple_zeta": 3.374}, "triple_over_quadruple_in_%": 0.3}], "against_VASP": {"about": "How close VASP's PAW files can come. These are other runs than those above: r²SCAN without spin and with Fermi smearing of 0.3 eV, for the pair and its atoms, so that both codes treat spin and occupations alike. The values are free energies. VASP had its PBE-made files, a cubic box of 11 Å and the stated cutoff. Its error is against PySCF with all electrons, and includes those of its frozen cores, its overlapping spheres, its cutoff and its box, and that of PySCF's basis. The box's reached 3.5% in tests with Cs, at 3 eV. VASP's error is given as a percentage only where the all-electron repulsion is over 3 eV. A null is a run that didn't converge or finish, as VASP's may not where its spheres overlap far.", "values": [{"distance_Å": 1.0, "all_electrons_eV": 130.0, "VASP_eV": {"Zn and Tc at 400 eV": 37.63, "Zn and Tc_pv at 400 eV": 126.5, "Zn_sv_GW and Tc_sv_GW at 900 eV": 160.1}, "error_in_%": {"Zn and Tc at 400 eV": -71.1, "Zn and Tc_pv at 400 eV": -2.7, "Zn_sv_GW and Tc_sv_GW at 900 eV": 23.1}}, {"distance_Å": 1.1, "all_electrons_eV": 82.0, "VASP_eV": {"Zn and Tc at 400 eV": 24.57, "Zn and Tc_pv at 400 eV": 77.61, "Zn_sv_GW and Tc_sv_GW at 900 eV": 92.09}, "error_in_%": {"Zn and Tc at 400 eV": -70.0, "Zn and Tc_pv at 400 eV": -5.4, "Zn_sv_GW and Tc_sv_GW at 900 eV": 12.3}}, {"distance_Å": 1.2, "all_electrons_eV": 51.83, "VASP_eV": {"Zn and Tc at 400 eV": 18.34, "Zn and Tc_pv at 400 eV": 48.31, "Zn_sv_GW and Tc_sv_GW at 900 eV": 55.02}, "error_in_%": {"Zn and Tc at 400 eV": -64.6, "Zn and Tc_pv at 400 eV": -6.8, "Zn_sv_GW and Tc_sv_GW at 900 eV": 6.2}}, {"distance_Å": 1.3, "all_electrons_eV": 32.77, "VASP_eV": {"Zn and Tc at 400 eV": 14.79, "Zn and Tc_pv at 400 eV": 30.89, "Zn_sv_GW and Tc_sv_GW at 900 eV": 33.79}, "error_in_%": {"Zn and Tc at 400 eV": -54.9, "Zn and Tc_pv at 400 eV": -5.7, "Zn_sv_GW and Tc_sv_GW at 900 eV": 3.1}}, {"distance_Å": 1.4, "all_electrons_eV": 20.66, "VASP_eV": {"Zn and Tc at 400 eV": 11.85, "Zn and Tc_pv at 400 eV": 20.08, "Zn_sv_GW and Tc_sv_GW at 900 eV": 21.02}, "error_in_%": {"Zn and Tc at 400 eV": -42.6, "Zn and Tc_pv at 400 eV": -2.8, "Zn_sv_GW and Tc_sv_GW at 900 eV": 1.8}}, {"distance_Å": 1.5, "all_electrons_eV": 12.84, "VASP_eV": {"Zn and Tc at 400 eV": 8.92, "Zn and Tc_pv at 400 eV": 12.96, "Zn_sv_GW and Tc_sv_GW at 900 eV": 13.02}, "error_in_%": {"Zn and Tc at 400 eV": -30.6, "Zn and Tc_pv at 400 eV": 0.9, "Zn_sv_GW and Tc_sv_GW at 900 eV": 1.3}}, {"distance_Å": 1.6, "all_electrons_eV": 7.68, "VASP_eV": {"Zn and Tc at 400 eV": 6.095, "Zn and Tc_pv at 400 eV": 8.027, "Zn_sv_GW and Tc_sv_GW at 900 eV": 7.786}, "error_in_%": {"Zn and Tc at 400 eV": -20.6, "Zn and Tc_pv at 400 eV": 4.5, "Zn_sv_GW and Tc_sv_GW at 900 eV": 1.4}}, {"distance_Å": 1.8, "all_electrons_eV": 1.98, "VASP_eV": {"Zn and Tc at 400 eV": 1.786, "Zn and Tc_pv at 400 eV": 2.184, "Zn_sv_GW and Tc_sv_GW at 900 eV": 2.021}}, {"distance_Å": 2.0, "all_electrons_eV": -0.39, "VASP_eV": {"Zn and Tc at 400 eV": -0.386, "Zn and Tc_pv at 400 eV": -0.333, "Zn_sv_GW and Tc_sv_GW at 900 eV": -0.372}}, {"distance_Å": 2.2, "all_electrons_eV": -1.218, "VASP_eV": {"Zn and Tc at 400 eV": -1.188, "Zn and Tc_pv at 400 eV": -1.192, "Zn_sv_GW and Tc_sv_GW at 900 eV": -1.205}}]}, "notes_on_the_results": {"doubts": ["r²SCAN's lowest free Tc atom has a hybrid of s and dz², where Hartree–Fock's and CCSD(T)'s is d⁵s². So their curves end in unlike atoms, and r²SCAN's last few eV are less sure, as are the formulas' errors against them."]}, "run_times": ["a free atom's levels in PySCF, in r²SCAN and then Hartree–Fock, to choose its frozen core, 2 runs (1 atoms): 3 to 6 s each on 16 vCPUs (AMD EPYC).", "all-electron runs of a free atom in PySCF: a search of its configurations in r²SCAN, and then LDA, PBE0, ωB97M-V, Hartree–Fock, MP2 and CCSD(T), 2 runs (1 atoms): 18 to 128 s each on 16 vCPUs (AMD EPYC).", "all-electron runs of the pair at each distance in PySCF: a search of its configurations in r²SCAN, and then LDA, PBE0, ωB97M-V, Hartree–Fock, MP2 and CCSD(T) (2 atoms): 3,877 s on 32 vCPUs (AMD EPYC).", "a search of the pair's configurations, in all-electron Hartree–Fock in PySCF (2 atoms): 3,654 s on 16 vCPUs (AMD EPYC).", "all-electron runs of a free atom in PySCF, from each high-spin filling of its s and d orbitals: r²SCAN, LDA, PBE0, ωB97M-V, Hartree–Fock, MP2 and CCSD(T) (1 atoms): 650 s on 16 vCPUs (Intel Xeon).", "all-electron runs of the pair in PySCF, in each method, from its free atoms' Hartree–Fock orbitals (2 atoms): 2,402 s on 16 vCPUs (AMD EPYC).", "all-electron r²SCAN single points without spin in PySCF, of the pair and its atoms (2 atoms): 133 s on 16 vCPUs (AMD EPYC)."]}